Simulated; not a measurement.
{"formula": "AlCr4S8", "space_group": "F-43m", "property": "Bader charges", "method": {"name": "r²SCAN, with Bader's analysis of the density", "program": "our DFT code", "known_error": "In our tests on over 100 crystals, our DFT code's and VASP's mean charges of an element differed by 0.01 e in the median, and by about 0.3 e at most, in perchlorates, where our DFT code's match a calculation with all the electrons."}, "notes": ["Sites are numbered by element in the order of the structure's list, and are given only where an element's atoms differ by 0.05 e or more.", "A Bader charge is not an oxidation state: in a salt it's usually smaller, and in an alloy it also counts how the atoms share the space.", "Our own script averages the atoms' charges, and gives any maximum of the density on a bond between two like atoms of a non-metal or metalloid to those atoms.", "Electrons between the atoms, as in an electride, count as an atom's unless the density has a maximum there.", "The remaining notes are on the crystal's structure and ground state.", "Without a U, r²SCAN can turn an insulating sulfide or selenide with moments into a metal, as r²SCAN did GaV₄S₈ in our tests, though most such metals had no gap in HSE06 either.", "r²SCAN can give a metal moments that are too large, or that the real one lacks, and can choose the wrong order."], "structure": {"cell": {"a": 9.875}, "sites": [["Al", "4a", 0, 0, 0], ["Cr", "16e", 0.3823, 0.3823, 0.3823], ["S", "16e", 0.1329, 0.1329, 0.1329], ["S", "16e", 0.6188, 0.6188, 0.6188]], "relaxed_in": "r²SCAN", "starting_structure": "a calculated one from the Alexandria database"}, "values": {"mean_charges_e": {"Al": 2.34, "Cr": 1.41, "S": -1.0}, "charges_of_unlike_sites_e": {"S1": -1.19, "S2": -0.8}, "mean_basin_volumes_Å3": {"Al": 5.5, "Cr": 9.5, "S": 24.7}}, "ground_state": {"method": "r²SCAN", "program": "our DFT code", "energy_above_hull_meV_per_atom": 21, "magnetic_order": "ferromagnetic"}, "notes_on_the_results": {"notes": ["The remaining notes are on the crystal's structure and ground state.", "The ground state's Fermi level lies less than 0.1 eV below a gap of about 1.1 eV, with 1 hole between them for every 13 atoms."]}, "run_times": {"this_property": ["Our DFT code, r²SCAN single point with Bader charges (13 atoms, 8×8×8 k-mesh, spin-polarised): 28 s on 16 vCPUs (AMD EPYC)."]}}